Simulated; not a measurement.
{"formula": "Bi2W2O9", "space_group": "Pbcn", "property": "point defect", "of": {"defect": "O vacancy", "site": ["O", "8d", 0.2498, 0.0121, 0.414]}, "method": {"name": "HSE06 supercell at one k-point, with the atoms held where r²SCAN left them after a search in PBEsol, and corrected for its size", "program": "VASP 6.6.1, with our DFT code for the band gap and the permittivities, and pydefect 0.10.1 for the correction", "known_error": "Seven anion vacancies' levels were 0.5 eV from measured ones on average."}, "notes": ["In such a compound of Bi and W, HSE06's gap may be too wide as well as too narrow, and the levels' depths err with it."], "caution": "Some of these results are doubtful; see the notes after them.", "values": {"host_band_gap_eV": 3.57, "stable_charges": null, "transition_levels": [{"charges": "+2/0", "above_valence_band_eV": null, "below_conduction_band_eV": null}]}, "structure": {"cell": {"a": 23.837, "b": 5.437, "c": 5.458}, "sites": [["Bi", "8d", 0.1963, 0.2282, 0.134], ["W", "8d", 0.0764, 0.2543, 0.6666], ["O", "4c", 0, 0.6911, 0.25], ["O", "8d", 0.0655, 0.0423, 0.4256], ["O", "8d", 0.0879, 0.4695, 0.9937], ["O", "8d", 0.1514, 0.1809, 0.7269], ["O", "8d", 0.2498, 0.0121, 0.414]], "relaxed_in": "r²SCAN", "starting_structure": "a measured one from the Crystallography Open Database"}, "ground_state": {"method": "r²SCAN", "program": "our DFT code", "energy_above_hull_meV_per_atom": 0, "magnetic_order": "none"}, "notes_on_the_results": {"notes": ["Charges from +2 to 0 were calculated, in a supercell of 208 atoms whose images lie 10.9 Å apart. There, at one mean-value k-point, away from Γ, VASP relaxed nine defect structures with PBEsol, and then, with r²SCAN, the best at each charge that the defect held. A relaxation stops, often at its first step in the second functional, once it is predicted to gain under 4 meV more in the first or 8 meV in the second, and that gain is counted. One that runs out of steps may have up to 50 meV left. The size correction (after Kumagai and Oba) uses a static permittivity of 31 to 56 by axis. Of three sites it is on the one that is lowest at a charge of +2, by 0.54 and 0.93 eV in PBEsol. Its other charges were started only there, and on another site its levels may differ. Of the five sites that O has, only three were calculated.", "VASP then ran HSE06 on two of the defect's structures and on the perfect cell, with the atoms held. Those are the states that were stable in r²SCAN or might become so, and the hybrid hasn't tested any other charge. The valence-band top is the perfect cell's highest level, moved by r²SCAN's step from its k-point to the true top, and the gap of 3.6 eV is HSE06's by our DFT code. These values leave out spin–orbit coupling, which narrows the ground state's gap by 0.09 eV.", "As the Fermi level rises through the gap, the defect's charge seems to go from +2 to 0. (+2/0) isn't settled: at a charge of +1, the search for a trapped electron found only one that has at most a quarter of its orbital on any one atom, and whose depth this method can't give. Such a carrier can still be a small polaron that one atom shares with its neighbours. By r²SCAN or r²SCAN+rVV10, with the self-interaction taken out, most that we examined had over two thirds of their orbital on seven atoms. Whatever that state's energy, the charges +2 and 0 cross 2.81 eV above the valence-band top and 0.75 eV below the conduction-band bottom. The charge of 0 may not be stable at all, since the state at a charge of +1 may lie lower. No negative state was found to be stable in the gap.", "Counting from the valence-band top, the study from r²SCAN's energies, in the same gap, has (+2/0) unsettled at 2.82 eV. Not all of that study's levels are settled.", "At a charge of +2, its 4 nearest Bi (at first 2.18 to 2.52 Å away) move by 0.1 to 0.4 Å outwards. At a charge of 0, its 4 nearest Bi (at first 2.18 to 2.52 Å away) move by up to 0.1 Å outwards and 0.3 Å inwards.", "No run was made at a negative charge, since the search stops where PBEsol shows no level of the defect's own for more electrons, so such a state isn't ruled out.", "The remaining notes are on the crystal's structure and ground state.", "Without spin–orbit coupling, a wide gap in r²SCAN of an oxide of Bi is typically within about 10% of the measured edge of absorption."]}, "run_times": {"this_property": ["Our DFT code, r²SCAN single point (52 atoms, 18 k-points): 34 s on 4 vCPUs (AMD EPYC).", "Our DFT code, HSE06 single point with band energies (52 atoms, 18 k-points, bands at 4 k-points): 5.3 min on 32 vCPUs (AMD EPYC).", "Our DFT code, r²SCAN single point with band energies (52 atoms, 30 k-points, bands at 4 k-points): 18 s on 16 vCPUs (AMD EPYC).", "Our DFT code, r²SCAN DFPT Γ-point phonons, permittivity and Born charges with their ground state (52 atoms, 24 k-points, further k-points of its own for the field's response): 6.8 min on 16 vCPUs (AMD EPYC).", "pydefect, finite-size charge corrections, 14 runs: 3 to 9 s each on 4 vCPUs, summing to 72 s.", "Its runs, timed or not, include those on the perfect crystal, and the semilocal search for the defect's structures."]}}